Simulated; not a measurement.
{"formula": "NiTi2S4", "space_group": "C2/m", "property": "band gap", "method": {"name": "HSE06, without phonons or spin–orbit coupling", "program": "dft", "known_error": "In our tests on 44 magnetic insulators of 3d metals, HSE06 missed the measured gap, mostly an edge of absorption, by 0.7 eV on average, and was usually too wide."}, "notes": ["The least direct gap is taken within one spin.", "HSE06's band edges were sought on its k-mesh, at points where the ground state's bands lie at or near their edges, and where its own levels pointed to a narrower gap. So a place that symmetry doesn't fix is usually taken from those bands, and is only rough.", "HSE06 can open a false gap in a magnetic chalcogenide, pnictide or intermetallic compound of V, Cr, Fe, Co or Ni that is really a metal, or make a real gap far too wide: in one of our tests three times the measured one.", "Coordinates of k are in the reciprocal axes of the conventional cell.", "The remaining notes are on the crystal's structure and ground state.", "The crystal lies 8 meV per atom above another structure of this formula, one built by analogy with a form of NiZr₂S₄, in space group Cm.", "A real form can lie above another if it is made at high pressure or temperature. DFT can also misrank two forms, as r²SCAN puts rutile above anatase, and hcp Co above bcc.", "Without a U, r²SCAN can turn an insulating sulfide or selenide with moments into a metal, as r²SCAN did GaV₄S₈ in our tests, though most such metals had no gap in HSE06 either.", "r²SCAN can give a metal moments that are too large, or that the real one lacks, and can choose the wrong order."], "caution": "Some of these results are doubtful; see the notes after them.", "values": {"band_gap_eV": 0.38, "gap_type": "indirect", "valence_top_at": "near k = (0, 0.36, 0)", "conduction_bottom_at": "Γ", "least_direct_gap_eV": 0.66, "least_direct_gap_at": "near k = (0, 0.36, 0)", "sizes_of_the_largest_moments_within_atomic_spheres_μB": {"Ni": 1.4, "Ti": 0.64}}, "structure": {"cell": {"a": 12.759, "b": 3.411, "c": 5.901, "beta": 117.47}, "sites": [["Ni", "2a", 0, 0, 0], ["Ti", "4i", 0.2575, 0, 0.2641], ["S", "4i", 0.1201, 0, 0.447], ["S", "4i", 0.3757, 0, 0.0382]], "relaxed_in": "r²SCAN", "starting_structure": "a calculated one from the Materials Project"}, "ground_state": {"method": "r²SCAN", "program": "dft", "energy_above_hull_meV_per_atom": 8, "band_gap_eV": 0.0, "magnetic_order": "ferrimagnetic"}, "notes_on_the_results": {"notes": ["Both edges belong to the minority spin.", "HSE06's state is the lower of two that were found with the d or f orbitals filled differently, by 3 meV per atom."]}, "run_times": {"this_property": ["HSE06 single point with band energies, 5 runs (7 atoms, 135 k-points, spin-polarised): from 5.9 min to 11 min (both of those: bands at 11 k-points) on 16 vCPUs, summing to 42 min.", "PBEsol+U single point, 7 runs (7 atoms, 36 k-points, spin-polarised): 9 to 34 s each on 4 vCPUs (Intel Xeon), summing to 1.8 min.", "PBEsol+U search for the lowest filling of the orbitals (7 atoms, 36 k-points, spin-polarised, light settings): 41 s on 4 vCPUs (Intel Xeon).", "Together these used 11 vCPU-hours."]}}